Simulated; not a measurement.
{"fragment": "SiH3SiH2", "formula": "Si2H5", "covered_by": "Br*, 10 in the cell, or 6.5 a nm²", "face": "NbSi₂(10-12)", "about": "Part of a network of reactions for the thermal atomic layer deposition of NbSi2 on itself. The slab was cut from the crystal at rev-vdW-DF2's lattice (a = 4.810, c = 6.607 Å), and is 7.6 Å thick, with its lowest 52% of atoms held and Si outermost. In rev-vdW-DF2 it had the lowest surface energy, by only 1 to 3%, of 24 endings of 6 low-index faces that aren't polar, each in its smallest cell, at chemical potentials midway between those of the film's equilibria with its two neighbouring solids. In rev-vdW-DF2's tests of this slab with Cl, CO and an adatom, a finer k-mesh than the energies' moved an energy of adsorption by up to 0.006 eV (0.5%), a wider cell (where the site was the same) by 0.01 eV (1.0%), and more held layers by 0.03 eV (2.5%), where the percentages are of those energies' mean size.", "method": "Plane-wave PAW DFT in our DFT code. rev-vdW-DF2 made the structures and vibrations, from starts that learned potentials proposed, and r²SCAN+rVV10, optB88-vdW and RPBE are single points on those structures. optB88-vdW is close kin to rev-vdW-DF2, so their agreement shows little. RPBE has no dispersion, so it binds large fragments too weakly, to the slab and to each other. A star marks what is adsorbed. Energies are electronic, with no zero-point energy unless they say so. PET-MAD ran with D3 dispersion. The slab is Nb27Si60, with its lowest 45 atoms held, in a cell of 1.53 nm² by 25 Å, with a dipole correction. Its k-mesh is 2×2 shifted for structures and 3×3 shifted for energies, which are extrapolated from a Gaussian smearing of 0.2 eV. Each energy had a search for lower electronic states. rev-vdW-DF2's also tested for a magnet, and the other methods have spin only where it found one. In a bond or a structure the slab's atoms are marked (s) and the layer's (l), and z is from the slab's highest atom under the layer alone. Atoms count as bonded within 1.22 times the sum of their covalent radii plus 0.1 Å, and hollows of different stacking aren't told apart. Wavenumbers are with the slab held still, so by the reduced mass the stretch of a bond to one of its atoms is too low, by up to about half where that atom is much the lighter. The layer is held still too, so the stretch of a heavy atom's bond to one of its light atoms can be several times too low. The layer's copies are spectators, and whatever the equation names is added to them. Every structure has that same count, which stay whole on the slab but are arranged anew, and its energy is taken against the layer alone, as its own search arranged it, which needn't be the lowest way. What is added can squeeze the spectators into the rest of a small cell, which can cost more than on a wide face at this coverage. Only a metal atom that is added, bare or in a complex, may bond to spectators, and not if one of its ligands is their like. Any other bond to one counts as another species, and so as another step. Whether such a layer would form, or last at a process's temperature, isn't tested here.", "the_layer_alone_in_rev-vdW-DF2": {"copies_by_their_bonds": {"Br to 1 Nb and 1 Si": 6, "Br to 1 Si": 3, "Br to 1 Nb and 2 Si": 1}, "it_rebuilds_the_face": "It moves atoms of the slab by up to about 1.2 Å."}, "known_errors": ["Against 9 binding energies of H, O and small molecules on Ru, Rh and Ir, derived from measurements, the mean absolute error was 0.33 eV (29% of the mean size) in rev-vdW-DF2, 0.49 (43%) in r²SCAN+rVV10, 0.33 (29%) in optB88-vdW and 0.29 (25%) in RPBE. In rev-vdW-DF2, all of them were too strong. RPBE's error is mostly that of NH₃ and two alkanes, which it binds too weakly or not at all. In rev-vdW-DF2, 7 differences between them of over 0.2 eV (0.61 on average) were 25% off, and 100% had the right sign. So rev-vdW-DF2 missed our pass mark (0.2 eV and 25%, with differences under 50% off and 85% right in sign). Trends between faces are barely tested. No measured case had a halogen, a precursor or a large ligand, or was on Mo or a compound.", "That check is of clean faces. Among spectators only two values were checked, water's binding among O on Ru and CO's barrier to burning among O on Rh (with 0.44 of a layer, against the measured 0.5), and the mean absolute error was 0.18 eV (20% of the mean size) in rev-vdW-DF2, 0.33 (37%) in r²SCAN+rVV10, 0.18 (21%) in optB88-vdW and 0.27 (30%) in RPBE. These are too few for a pass.", "A lower arrangement may exist. A fragment that is no step's reactant has seldom had such a start.", "Of 161 random states and tops on covered faces, a search twice as long from another seed found one lower by over 0.1 eV for 29 (18%), by 1.12 eV at most, and only a higher one for 25. It found one for 1 of the 2 that had none.", "In 14 random cases with no spin in the narrower cells, VASP's r²SCAN+rVV10 gave the saddles' heights over their two ends within 0.008 eV of this program's on average (1.0% of their mean size), and 0.04 eV at worst."], "search": "The learned potential PET-MAD relaxed 118 starts, and then 96 changes to the lowest. One more had DFT's state on the clean face, held while the spectators settled. Some were set aside, as it bonded to a spectator (19 starts); a spectator rose out of contact with the slab (13 starts); it broke up (1 start); one of the slab's atoms left its site (1 start). Another learned potential relaxed the lowest again. DFT relaxed 6 of the proposed structures.", "reaction": "2 SiH4(g) → SiH3SiH2* + 1.5 H2(g)", "its_energy_eV": {"covered": {"rev-vdW-DF2": -0.49, "r²SCAN+rVV10": -0.4, "optB88-vdW": -0.33, "RPBE": 0.63, "range": "1.12 eV, 242% of their mean size (0.16 eV without RPBE)", "signs": "differ, but only by RPBE's"}, "clean": {"rev-vdW-DF2": -1.43, "r²SCAN+rVV10": -1.53, "optB88-vdW": -1.04, "RPBE": -0.49}}, "rise_from_the_clean_face_eV": {"rev-vdW-DF2": 0.94, "r²SCAN+rVV10": 1.13, "optB88-vdW": 0.71, "RPBE": 1.12, "range": "0.42 eV, 43% of their mean size (0.42 eV without RPBE)", "signs": "agree"}, "in_rev-vdW-DF2": {"bonded": "Si to 2 Nb and 2 Si; H to 1 Nb (×2)", "bonded_on_the_clean_face": "Si to 1 Nb and 2 Si; H to 1 Nb (×3); Si to 2 Nb and 2 Si", "bonds_to_the_slab_Å": {"Si1–Si(s)": [2.47, 2.62], "Si1–Nb(s)": [2.63, 2.7], "H2–Nb(s)": [1.88], "H3–Nb(s)": [1.9]}, "own_bonds_Å": {"Si1–H2": 1.73, "Si1–H3": 1.78, "Si1–Si4": 2.37, "Si4–H5": 1.5, "Si4–H6": 1.48, "Si4–H7": 1.49}, "bader_charge_e": -0.36, "bader_charges_e": {"Si1": 0.39, "H2": -0.49, "H3": -0.48, "Si4": 2.13, "H5": -0.64, "H6": -0.63, "H7": -0.64}, "work_function_eV": {"the_layer_alone": 4.99, "with_it": 5.03}, "wavenumbers_cm-1": "98 105 161 195 217 263 445 491 514 523 639 819 897 908 917 1085 1392 1404 2130 2162 2211", "to_the_nearest_spectators_Å": ["H2–Br(l) 3.20", "H3–Br(l) 3.29", "Si4–Br(l) 3.51"], "structure_Å": "Si1 0.00 0.00 0.27; H2 -1.58 -0.67 0.11; H3 0.65 -1.65 0.34; Si4 0.13 -0.26 2.61; H5 1.58 -0.57 2.81; H6 -0.26 0.92 3.43; H7 -0.67 -1.46 2.98; Nb(s) -1.77 -0.38 -1.74; Nb(s) 1.22 -1.54 -1.48; Si(s) -0.95 2.09 -0.99; Si(s) 2.05 0.96 -0.73; Br(l) -2.10 -3.72 0.93; Br(l) 1.32 -4.71 1.35; Br(l) -3.23 0.59 2.08"}, "doubts": ["Some of these results are doubtful; see the notes after them."], "notes_on_the_results": {"doubts": ["SiH3SiH2*, with the layer, moves an atom of the slab by about 1.19 Å, so it doesn't simply lie on the face as that was cut.", "In rev-vdW-DF2 1 of 6 starts of SiH3SiH2* didn't stay as they were. The lowest of those became SiH3SiH* + H*, 0.14 eV above the given state, which may be short-lived.", "In rev-vdW-DF2 1 of 6 starts of SiH3SiH2* on the clean face didn't stay as they were. The lowest of those became SiH2SiH2* + H*, 0.20 eV above the given state, which may be short-lived."]}, "run_times": ["a search for a fragment's layers with the learned potential PET-MAD (109 atoms): 3,248 s on 16 vCPUs (AMD EPYC).", "anneals by molecular dynamics, and relaxations with a learned potential, and not DFT (97 atoms): 101 s on one shared H100.", "relaxations with a learned potential, and not DFT, 2 runs (97 to 104 atoms): 1 to 2 s each on one shared H100.", "rev-vdW-DF2 relaxation of a slab in our DFT code, 11 runs (97 to 104 atoms): 70 to 242 s each on 16 vCPUs (AMD EPYC, Intel Xeon).", "rev-vdW-DF2 single point on a slab in our DFT code, with a search for lower electronic states, 3 runs (97 to 104 atoms): 35 to 302 s each on 16 vCPUs (AMD EPYC).", "a search for a fragment's poses with the learned potential PET-MAD (94 atoms): 173 s on 16 vCPUs (AMD EPYC).", "a search for a fragment's poses among spectators with the learned potential PET-MAD (104 atoms): 816 s on 16 vCPUs (Intel Xeon).", "a search for spectators' places around a held fragment with the learned potential PET-MAD (104 atoms): 263 s on 16 vCPUs (AMD EPYC).", "r²SCAN+rVV10 single point on a slab in our DFT code, with a search for lower electronic states, 2 runs (97 to 104 atoms): 182 to 240 s each on 16 vCPUs (AMD EPYC).", "optB88-vdW single point on a slab in our DFT code, with a search for lower electronic states, 2 runs (97 to 104 atoms): 50 to 75 s each on 16 vCPUs (AMD EPYC, Intel Xeon).", "RPBE single point on a slab in our DFT code, with a search for lower electronic states, 2 runs (97 to 104 atoms): 42 to 54 s each on 16 vCPUs (AMD EPYC).", "rev-vdW-DF2 force constants of an adsorbate by finite differences in our DFT code, 2 runs (104 atoms): 255 to 358 s each on 16 vCPUs (AMD EPYC)."]}